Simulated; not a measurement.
{"subject": "Diffusion of one Rh adatom at a B step (with a triangular microfacet), with Ag in every second site of its edge, of Rh(111)", "series": ["Rh adatoms at a B step (with a triangular microfacet) of Rh(111), with a solute in its edge, in which the solute changes"], "substrate": "The cell has Ag₂Rh₉₄ and one adatom, in 10.69 × 12.54 Å at 90°, and is 24.7 Å high. It was cut from the fcc crystal (a = 3.780 Å in PBEsol), with close-packed rows along x, and its lowest 48 atoms are held. The slab is the vicinal (3 3 2) face, whose straight steps have no kinks and lie only five or six rows apart. The added element's arrangement is a chosen model, and wasn't compared with others, such as mixed, clustered or misfitted ones. The clean slab was relaxed in each semilocal method, also from one random shake, which found nothing lower by over 0.02 eV. No other reconstruction was tried, whatever the real face does.", "method": {"PBEsol": "Plane-wave PAW in the DFT code, with a cutoff of 420 eV (the middle of a smooth one), 3 × 3 k-points centred on Γ, Gaussian smearing of 0.15 eV extrapolated to zero, and a dipole correction. Spin is collinear, with a free moment. Each site and saddle is converged to 0.03 eV/Å on DFT's own forces, and each saddle's DFT curvature along its path is negative or nearly zero, unless a doubt says otherwise. Forces had an SCF tolerance of 1e-6 eV an atom, which is looser than the default. Each energy had the default, and the program's search for lower electronic states. In a magnetic slab that search keeps the order of the slab's moments.", "r²SCAN+rVV10": "Converged in the same way at its own lattice constant (+0.2%), with a cutoff of 450 eV. Its points began at PBEsol's, and it had no search of its own for other sites or paths.", "RPBE": "Converged in the same way at its own lattice constant (+1.9%), with a cutoff of 420 eV. Its points began at PBEsol's, and it had no search of its own for other sites or paths.", "search": "The learned potential PET-MAD-S v1.6.0, corrected to this case's 42 PBEsol points, proposed the structures. From 21 unlike places it found 7 sites and traced 7 paths between sites, and 3 exchanges with one surface atom, of which DFT followed the lowest if it came within about 0.6 eV of the hops. Every energy here is DFT's, but which sites a saddle joins, and the stability of each point in other directions, rest on that corrected potential.", "left_out": "The energies have no zero-point or thermal part, and no spin–orbit coupling. The cell is neutral, and the surface has no defects but those named."}, "known_errors": ["Against 5 measured barriers along steps, r²SCAN+rVV10's median error is 35% (0.27 eV), and against 10 measured Ehrlich–Schwoebel barriers it is 0.15 eV (120% of their mean size), with 0.68 eV the worst. PBEsol's are 39% and 136%, and RPBE's 30% and 98%. Always guessing the median measured value would err by 18% and 0.05 eV (44%), so both miss our marks. It was noticed afterwards that one measured descent probably counts from a trap at the step's brink. Counted so, r²SCAN+rVV10's median error falls to 0.10 eV (85%), which still misses. Real steps have kinks, at which descent can be easier. On flat faces, mostly of metals, r²SCAN+rVV10's barriers have a median error of 26% against 87 measurements, which misses our mark of 20%.", "Against 26 measured adsorption energies of metal atoms, nearly all on metals, r²SCAN+rVV10's median error is 26% (0.53 eV; always guessing the measured median gives 15%), and it binds too strongly in 21. That misses our mark of 10%.", "A harder search from other starts, begun on another potential, was made for 7 random cases of this sort (1 slower one had not ended, and may do worse). It changed none of 27 barriers by over 0.03 eV, and 1 more had a value in only one of the searches. Rearranged structures are only met by chance, and it met one over 0.1 eV below the usual search's lowest in none of those cases.", "In 4 random cases at steps, one more layer with a finer k-mesh and more vacuum changed barriers by a mean of 0.02 eV (4% of their mean size) and at most 0.05 eV, and adsorption energies by a mean of 0.01 eV (1% or less of their mean size) and at most 0.01 eV. It changed one case's Ehrlich–Schwoebel barriers by more, from +0.09 to -0.06 eV by a hop, and from -0.07 to -0.16 by exchange. Wider terraces weren't tried. "], "meanings": "An adsorption energy is from the clean slab and the free atom, and is negative where the atom binds. The terrace's hop runs along the step, between the first and second rows behind the edge's own. A barrier for descending counts from the lowest site at the brink, or from the terrace's if the brink has none. An Ehrlich–Schwoebel barrier is the descent's saddle less that of the terrace's hop. In an exchange the adatom takes the place of an atom of the edge, and pushes it out to the step's foot. Exchange on the terrace and along the foot isn't covered, though on some (100) faces it is the terrace's easier move.", "doubts": ["Some of these results are doubtful; see the notes after them."], "energies_eV": {"barrier for hopping along the step's foot": {"PBEsol": 0.701, "r²SCAN+rVV10": 0.666, "RPBE": 0.516}, "barrier for descending by a hop": {"PBEsol": 1.476, "r²SCAN+rVV10": 1.293, "RPBE": 1.219}, "Ehrlich–Schwoebel barrier, by a hop": {"PBEsol": 1.138, "r²SCAN+rVV10": 1.019, "RPBE": 0.915}, "barrier for descending by exchange": {"PBEsol": 0.392, "r²SCAN+rVV10": 0.219, "RPBE": 0.37}, "Ehrlich–Schwoebel barrier, by exchange": {"PBEsol": 0.054, "r²SCAN+rVV10": -0.055, "RPBE": 0.066}, "energy at the step's foot, from the terrace": {"PBEsol": -0.922, "r²SCAN+rVV10": -0.832, "RPBE": -0.671}, "adsorption energy at the step's foot": {"PBEsol": -5.857, "r²SCAN+rVV10": -5.022, "RPBE": -4.304}, "adsorption energy in the rearranged structure": {"PBEsol": -6.719}}, "agreement_between_methods": ["The barrier for hopping along the step's foot spans 0.185 eV among these 3 methods, or 29% of their mean size.", "They disagree on the sign of the Ehrlich–Schwoebel barrier, by exchange.", "The adsorption energy at the step's foot spans 1.553 eV among these 3 methods, or 31% of their mean size.", "Of descent by a hop and descent by exchange, descent by exchange is lower in PBEsol, r²SCAN+rVV10 and RPBE."], "rates_per_second": {"about": "At 25, 100, 250 and 400 °C, for crossing one copy of that saddle from the site that its barrier counts from, by transition-state theory with no tunnelling or recrossing. Every method takes PBEsol's prefactors, which treat the adatom alone, on a held slab, as a quantum harmonic oscillator. The prefactors haven't been checked against measurements, and an error of 0.1 eV in a barrier changes a rate 49-fold at 25 °C and 5.6-fold at 400 °C.", "hopping on the terrace": {"prefactor": "2.1e12, 2.1e12, 2.1e12, 2.1e12 (from vibrations of 2.4, 2.8 and 6.0 THz at the site, and 3.3 and 6.0 THz across the saddle)", "PBEsol": "1.7e8, 1.1e9, 9.8e9, 3.2e10", "r²SCAN+rVV10": "1.2e8, 8.8e8, 8.2e9, 2.8e10", "RPBE": "4.9e8, 2.6e9, 1.8e10, 5.1e10", "fastest_over_slowest": "3.9, 3, 2.2, 1.8"}, "hopping along the step's foot": {"prefactor": "2.1e12, 2.1e12, 2.1e12, 2.1e12 (from vibrations of 2.4, 4.1 and 5.3 THz at the site, and 4.3 and 5.7 THz across the saddle)", "PBEsol": "3.0e0, 7.2e2, 3.7e5, 1.2e7", "r²SCAN+rVV10": "1.2e1, 2.1e3, 8.1e5, 2.2e7", "RPBE": "4.0e3, 2.3e5, 2.3e7, 2.9e8", "fastest_over_slowest": "1.3e3, 3.2e2, 61, 24"}, "descending by a hop": {"prefactor": "2.9e12, 2.9e12, 2.9e12, 2.9e12 (from vibrations of 2.6, 3.0 and 6.1 THz at the site, and 2.9 and 5.6 THz across the saddle)", "PBEsol": "3.3e-13, 3.4e-8, 1.7e-2, 2.6e1", "r²SCAN+rVV10": "4.1e-10, 1.0e-5, 1.0e0, 6.0e2", "RPBE": "7.2e-9, 1.0e-4, 5.2e0, 2.2e3", "fastest_over_slowest": "2.2e4, 3.0e3, 3.0e2, 84"}, "descending by exchange": {"prefactor": "2.1e12, 2.1e12, 2.1e12, 2.1e12 (assumed to be that for hopping on the terrace, so these rates may be tenfold off or more)", "PBEsol": "5.0e5, 1.1e7, 3.5e8, 2.4e9", "r²SCAN+rVV10": "4.2e8, 2.3e9, 1.6e10, 4.8e10", "RPBE": "1.2e6, 2.1e7, 5.7e8, 3.6e9", "fastest_over_slowest": "8.4e2, 2.2e2, 46, 20"}}, "sites_and_saddles_in_PBEsol": {"terrace site": {"nearest_neighbours_A": "2 Rh at 2.45, 1 Rh at 2.47", "distance_beyond_the_edge's_row_A": -2.95, "height_over_the_edge's_row_A": 1.99, "most_displaced_atom_of_the_slab": "Rh, by 0.07 Å", "adatom's_Bader_charge_e": 0.0, "adatom's_Hirshfeld_moment_muB": 0.0, "change_in_the_work_function_eV": -0.3, "atoms_around_the_adatom_A": "Rh 0.00 0.00 0.00; Rh -1.39 1.02 -1.73; Rh 1.39 1.02 -1.73; Rh 0.00 -1.26 -2.12; Ag 0.00 3.36 -1.17; Rh -2.69 -1.23 -2.17; Rh 2.69 -1.23 -2.17"}, "saddle on the terrace": {"nearest_neighbours_A": "1 Rh at 2.39, 1 Rh at 2.40, 1 Rh at 2.87", "distance_beyond_the_edge's_row_A": -3.33, "height_over_the_edge's_row_A": 1.98, "most_displaced_atom_of_the_slab": "Rh, by 0.10 Å", "adatom's_Bader_charge_e": 0.01, "adatom's_Hirshfeld_moment_muB": 0.0, "change_in_the_work_function_eV": -0.29, "adatom's_rough_share_of_the_motion_along_the_path": 0.95, "atoms_around_the_adatom_A": "Rh 0.00 0.00 0.00; Rh 0.68 -0.90 -2.11; Rh -0.73 1.48 -1.74; Rh 1.91 1.36 -1.65; Rh -2.01 -0.82 -2.03; Rh 0.62 3.65 -1.36; Rh 3.32 -0.83 -2.08; Rh -0.71 -3.12 -2.49; Rh -3.41 1.40 -1.71; Rh -0.72 0.28 -4.10"}, "site at the brink": {"energy_over_the_terrace_site_eV": -0.096, "nearest_neighbours_A": "2 Rh at 2.44, 1 Rh at 2.47", "distance_beyond_the_edge's_row_A": -1.51, "height_over_the_edge's_row_A": 1.93, "most_displaced_atom_of_the_slab": "Rh, by 0.08 Å", "adatom's_Bader_charge_e": -0.02, "adatom's_Hirshfeld_moment_muB": 0.0, "change_in_the_work_function_eV": -0.28, "atoms_around_the_adatom_A": "Rh 0.00 0.00 0.00; Rh 1.39 -0.43 -1.95; Rh -1.39 -0.43 -1.95; Rh 0.00 1.84 -1.64; Rh 0.00 -2.65 -2.34; Ag 2.67 1.96 -1.34; Ag -2.67 1.96 -1.34; Rh 0.00 0.79 -3.96"}, "saddle of the descent by a hop": {"energy_over_the_terrace_site_eV": 1.38, "nearest_neighbours_A": "1 Rh at 2.26, 1 Ag at 2.61", "distance_beyond_the_edge's_row_A": 1.14, "height_over_the_edge's_row_A": 1.77, "most_displaced_atom_of_the_slab": "Rh, by 0.06 Å", "adatom's_Bader_charge_e": 0.02, "adatom's_Hirshfeld_moment_muB": 0.69, "cell's_moment_muB": 0.93, "adatom's_rough_share_of_the_motion_along_the_path": 0.99, "atoms_around_the_adatom_A": "Rh 0.00 0.00 0.00; Rh 0.87 -0.79 -1.93; Ag -1.90 -0.67 -1.65; Rh -0.50 -3.04 -2.27; Rh -0.51 0.45 -3.81; Ag 3.51 -0.67 -1.66"}, "saddle of the descent by exchange": {"energy_over_the_terrace_site_eV": 0.296, "nearest_neighbours_A": "1 Rh at 2.35, 2 Rh at 2.45", "distance_beyond_the_edge's_row_A": -0.93, "height_over_the_edge's_row_A": 1.54, "most_displaced_atom_of_the_slab": "Rh, by 0.75 Å", "adatom's_Bader_charge_e": -0.05, "adatom's_Hirshfeld_moment_muB": 0.0, "change_in_the_work_function_eV": -0.18, "adatom's_rough_share_of_the_motion_along_the_path": 0.34, "atoms_around_the_adatom_A": "Rh 0.00 0.00 0.00; Rh 0.00 1.93 -1.35; Rh 1.41 -1.13 -1.65; Rh -1.41 -1.13 -1.65; Ag 2.63 1.28 -1.07; Ag -2.63 1.28 -1.07; Rh 0.00 0.17 -3.51; Rh 0.00 -3.32 -2.08"}, "site at the step's foot": {"energy_over_the_terrace_site_eV": -0.922, "nearest_neighbours_A": "1 Rh at 2.46, 1 Rh at 2.53, 1 Rh at 2.54, 1 Rh at 2.67, 1 Ag at 2.76", "distance_beyond_the_edge's_row_A": 2.37, "height_over_the_edge's_row_A": -0.06, "most_displaced_atom_of_the_slab": "Rh, by 0.08 Å", "adatom's_Bader_charge_e": -0.02, "adatom's_Hirshfeld_moment_muB": 0.0, "change_in_the_work_function_eV": -0.05, "atoms_around_the_adatom_A": "Rh 0.00 0.00 0.00; Rh 1.12 1.20 -1.83; Rh 1.04 -2.29 -0.34; Rh -0.26 -1.11 -2.27; Rh -1.58 1.15 -1.82; Ag -1.63 -2.22 -0.05; Rh 2.43 -1.09 -2.24; Rh -0.24 3.46 -1.45; Rh -2.94 -1.08 -2.23"}, "saddle along the step's foot": {"energy_over_the_terrace_site_eV": -0.221, "nearest_neighbours_A": "1 Rh at 2.43, 1 Rh at 2.50, 1 Ag at 2.60, 1 Rh at 2.62, 1 Rh at 2.73", "distance_beyond_the_edge's_row_A": 1.83, "height_over_the_edge's_row_A": -0.13, "most_displaced_atom_of_the_slab": "Ag, by 1.11 Å, with its neighbours 1 Rh at 2.60, 1 Rh at 2.66, 1 Rh at 2.70, 1 Rh at 2.78, 1 Rh at 2.83 Å", "adatom's_Bader_charge_e": -0.02, "adatom's_Hirshfeld_moment_muB": 0.0, "change_in_the_work_function_eV": -0.05, "adatom's_rough_share_of_the_motion_along_the_path": 0.6, "atoms_around_the_adatom_A": "Rh 0.00 0.00 0.00; Rh -0.89 -0.59 -2.18; Rh 0.50 1.76 -1.70; Ag 0.56 -2.35 0.96; Rh -1.96 -1.74 -0.18; Rh 1.79 -0.57 -1.98; Rh -2.17 1.70 -1.67; Rh 3.05 -1.83 -0.15; Rh 0.49 -2.88 -2.47; Rh 3.17 1.72 -1.70; Rh -3.52 -0.56 -2.06; Rh 0.49 0.55 -4.11"}, "rearranged structure": {"energy_over_the_terrace_site_eV": -1.784, "nearest_neighbours_A": "1 Rh at 2.57, 1 Rh at 2.59, 3 Rh at 2.62, 1 Rh at 2.63, 1 Rh at 2.66, 1 Ag at 2.79", "distance_beyond_the_edge's_row_A": -0.0, "height_over_the_edge's_row_A": 0.02, "most_displaced_atom_of_the_slab": "Ag, by 2.63 Å, with its neighbours 1 Rh at 2.72, 1 Rh at 2.73, 1 Rh at 2.74, 1 Rh at 2.77, 1 Rh at 2.79 Å", "adatom's_Bader_charge_e": -0.05, "adatom's_Hirshfeld_moment_muB": 0.0, "change_in_the_work_function_eV": -0.06, "atoms_around_the_adatom_A": "Rh 0.00 0.00 0.00; Rh 0.01 -1.05 -2.35; Rh -2.59 0.00 -0.01; Rh -1.32 -2.23 -0.36; Rh 2.62 0.00 0.01; Rh 1.34 -2.22 -0.36; Rh -1.33 1.28 -1.87; Rh 1.35 1.25 -1.93; Ag 1.33 2.39 0.54; Rh -2.67 -1.04 -2.33; Rh 2.69 -1.05 -2.33; Rh -0.01 3.54 -1.54"}}, "clean_surface": {"work_function_eV": {"PBEsol": 5.02, "r²SCAN+rVV10": 4.94, "RPBE": 4.69}, "largest_Hirshfeld_moment_of_an_atom_muB": {"PBEsol": 0.0, "r²SCAN+rVV10": 0.74, "RPBE": 0.0}}, "free_atom": {"moment_muB": {"PBEsol": 3.0, "r²SCAN+rVV10": 3.0, "RPBE": 3.0}}, "notes_on_the_results": {"doubts": ["The search met a structure in which the atom has gone beneath the surface, or displaced or reacted with its atoms, and which is 0.86 eV lower in PBEsol. So any barriers are those of a metastable adatom, and the barrier to that structure, which wasn't calculated, may be lower.", "The clean slab is magnetic in r²SCAN+rVV10 (up to 0.74 μB on an atom), but not in PBEsol and RPBE. That magnetism may be an error of the functional, which its values then carry."]}, "run_times": ["r²SCAN+rVV10 relaxation of a bulk metal in the DFT code (1 atoms): 9 s on 8 vCPUs (AMD EPYC).", "r²SCAN+rVV10 relaxation of a clean slab (96 atoms): 4,003 s on 16 vCPUs (AMD EPYC).", "PBEsol relaxation of a bulk metal in the DFT code (1 atoms): 8 s on 8 vCPUs (AMD EPYC).", "PBEsol relaxation of a clean slab, 2 runs (96 atoms): 170 to 734 s each on 16 vCPUs (AMD EPYC).", "search for sites and paths on the learned potential PET-MAD-S v1.6.0 (97 atoms): 1,025 s on 8 vCPUs (AMD EPYC).", "PBEsol single points that steer the search in the DFT code, 9 runs (97 atoms): 219 to 471 s each on 16 vCPUs (AMD EPYC, Intel Xeon).", "search for sites and paths on the learned potential PET-MAD-S v1.6.0, corrected to the DFT points so far, 5 runs (97 atoms): 214 to 901 s each on 8 vCPUs (AMD EPYC, Intel Xeon).", "PBEsol points that settle a minimum, and its search for lower states, in the DFT code, 5 runs (97 atoms): 574 to 863 s each on 16 vCPUs (AMD EPYC, Intel Xeon).", "PBEsol points that settle a saddle, and its search for lower states, in the DFT code, 5 runs (97 atoms): 623 to 1,465 s each on 16 vCPUs (AMD EPYC, Intel Xeon).", "PBEsol single point of a clean slab, with the search for lower states, in the DFT code (96 atoms): 443 s on 16 vCPUs (AMD EPYC).", "PBEsol states of a free atom in the DFT code (1 atoms): 15 s on 8 vCPUs (AMD EPYC).", "PBEsol single points for the adatom's vibrations in the DFT code, 6 runs (97 atoms): 221 to 662 s each on 16 vCPUs (AMD EPYC, Intel Xeon).", "r²SCAN+rVV10 single point of a clean slab, with the search for lower states, in the DFT code (96 atoms): 912 s on 16 vCPUs (AMD EPYC).", "r²SCAN+rVV10 states of a free atom in the DFT code (1 atoms): 35 s on 8 vCPUs (AMD EPYC).", "r²SCAN+rVV10 points that settle a minimum, and its search for lower states, in the DFT code, 3 runs (97 atoms): 548 to 794 s each on 32 vCPUs (AMD EPYC).", "r²SCAN+rVV10 points that settle a saddle, and its search for lower states, in the DFT code, 5 runs (97 atoms): 939 to 1,421 s each on 32 vCPUs (AMD EPYC, Intel Xeon).", "RPBE relaxation of a bulk metal in the DFT code (1 atoms): 8 s on 8 vCPUs (AMD EPYC).", "RPBE relaxation of a clean slab, 2 runs (96 atoms): 250 to 909 s each on 16 vCPUs (Intel Xeon).", "RPBE single point of a clean slab, with the search for lower states, in the DFT code (96 atoms): 983 s on 16 vCPUs (Intel Xeon).", "RPBE states of a free atom in the DFT code (1 atoms): 13 s on 8 vCPUs (AMD EPYC).", "RPBE points that settle a minimum, and its search for lower states, in the DFT code, 3 runs (97 atoms): 774 to 1,292 s each on 16 vCPUs (AMD EPYC, Intel Xeon).", "RPBE points that settle a saddle, and its search for lower states, in the DFT code, 5 runs (97 atoms): 545 to 856 s each on 16 vCPUs (AMD EPYC)."]}